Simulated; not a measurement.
{"formula": "CsIn2PuBr6", "space_group": "P1", "property": "electric field gradients and quadrupole couplings", "method": {"name": "r²SCAN+U (U = 1 eV on Pu)", "program": "dft", "known_error": "In our tests on 74 crystals, none a known magnet or with a U, 83 quadrupole couplings lay typically 10% from the measured ones, but small ones can be far off, and in four salts with nearly degenerate d orbitals Fe's Mössbauer splittings were mostly 1.6 to 3 times too large."}, "notes": ["The gradients are for atoms at rest. Vzz is the tensor's principal value of largest size. A coupling is the size of eQVzz/h, for the isotope's tabulated quadrupole moment Q (Stone, IAEA, INDC(NDS)-0833, 2021). A site's number counts its element's sites in the structure's order.", "Spin–orbit coupling is left out, which can move the gradients at and beside In and Pu. In our tests it moved some heavy elements' by next to nothing, and Bi's in Bi₂Se₃ by over half.", "The gradients are those of the magnetic state, whose order, uneven filling of the orbitals or slight distortion can give a site a gradient or an asymmetry that the structure's symmetry forbids. Where it makes a site's atoms differ, the largest is given. An NQR line leaves out the hyperfine field of that order, which would split it.", "The remaining notes are on the crystal's structure and ground state.", "r²SCAN+U can choose the wrong magnetic order, or give one to a crystal that really has none."], "caution": "Some of these results are doubtful; see the notes after them.", "values": {"sites": {"Cs": {"Vzz_1e21_V_per_m2": -5.9, "asymmetry": 0.49, "isotope": "133Cs", "quadrupole_coupling_size_MHz": 0.489, "highest_NQR_line_MHz": 0.102}, "In1": {"Vzz_1e21_V_per_m2": -3.09, "asymmetry": 0.92, "isotope": "115In", "quadrupole_coupling_size_MHz": 57.6, "highest_NQR_line_MHz": 8.91}, "In2": {"Vzz_1e21_V_per_m2": -2.2, "asymmetry": 0.48, "isotope": "115In", "quadrupole_coupling_size_MHz": 41.1, "highest_NQR_line_MHz": 6.72}, "Pu": {"Vzz_1e21_V_per_m2": null}, "Br1": {"Vzz_1e21_V_per_m2": -9.28, "asymmetry": 0.23, "Vzz_axis": "at 90° to its shortest bond (to Pu)", "isotope": "79Br", "quadrupole_coupling_size_MHz": 69.3, "highest_NQR_line_MHz": 35.0}, "Br2": {"Vzz_1e21_V_per_m2": -9.32, "asymmetry": 0.76, "Vzz_axis": "at 87° to its shortest bond (to Pu)", "isotope": "79Br", "quadrupole_coupling_size_MHz": 69.5, "highest_NQR_line_MHz": 38.0}, "Br3": {"Vzz_1e21_V_per_m2": -7.05, "asymmetry": 0.6, "Vzz_axis": "at 88° to its shortest bond (to Pu)", "isotope": "79Br", "quadrupole_coupling_size_MHz": 52.6, "highest_NQR_line_MHz": 27.8}, "Br4": {"Vzz_1e21_V_per_m2": 7.25, "asymmetry": 0.69, "Vzz_axis": "towards a neighbouring Pu", "isotope": "79Br", "quadrupole_coupling_size_MHz": 54.1, "highest_NQR_line_MHz": 29.1}, "Br5": {"Vzz_1e21_V_per_m2": -8.54, "asymmetry": 0.68, "Vzz_axis": "at 88° to its shortest bond (to Pu)", "isotope": "79Br", "quadrupole_coupling_size_MHz": 63.7, "highest_NQR_line_MHz": 34.3}, "Br6": {"Vzz_1e21_V_per_m2": -8.76, "asymmetry": 0.86, "Vzz_axis": "at 88° to its shortest bond (to Pu)", "isotope": "79Br", "quadrupole_coupling_size_MHz": 65.4, "highest_NQR_line_MHz": 36.5}}}, "structure": {"cell": {"a": 7.454, "b": 8.206, "c": 8.596, "alpha": 94.05, "beta": 112.89, "gamma": 116.05}, "sites": [["Cs", "1a", 0, 0, 0], ["In", "1a", 0.3982, 0.6205, 0.1998], ["In", "1a", 0.4014, 0.1733, 0.7029], ["Pu", "1a", 0.0096, 0.5642, 0.5151], ["Br", "1a", 0.1865, 0.3568, 0.4005], ["Br", "1a", 0.2473, 0.8607, 0.3777], ["Br", "1a", 0.4012, 0.828, 0.848], ["Br", "1a", 0.6074, 0.352, 0.1848], ["Br", "1a", 0.8231, 0.7982, 0.5521], ["Br", "1a", 0.8807, 0.3282, 0.7314]], "relaxed_in": "r²SCAN+U (U = 1 eV on Pu)", "starting_structure": "a calculated one from the Alexandria database"}, "ground_state": {"method": "r²SCAN+U", "program": "dft", "energy_above_hull_meV_per_atom": 44, "magnetic_order": "ferromagnetic", "kind_of_order_is_decided_in_this_method": false}, "notes_on_the_results": {"notes": ["In 10²¹ V/m², Vzz comes out as +8.65 (asymmetry 0.53) at Pu. That isn't given as a value, since the f shell may be partly filled, and this calculation can't be relied on for which of its orbitals are filled.", "By Löwdin's projections, Br1's p orbital along the axis of Vzz holds 1.85 electrons, and the two across it 1.75 each on average; Br2's p orbital along the axis of Vzz holds 1.85 electrons, and the two across it 1.75 each on average; Br6's p orbital along the axis of Vzz holds 1.86 electrons, and the two across it 1.77 each on average. These counts move charge from anions to cations, so they compare only between sites with like neighbours, and to about 0.03 electron. In our tests an imbalance of under 0.2 electron followed the gradient poorly.", "Where the asymmetry is near 1, Vzz's sign and axis say little.", "The remaining notes are on the crystal's structure and ground state.", "The crystal's relaxation moved far from the starting structure.", "The crystal's relaxation began in space group R3 with 10 atoms in the primitive cell, and didn't keep that symmetry.", "The ground state's moments on plutonium are the spins alone, without the orbital moments that spin–orbit coupling brings. The real moments on plutonium, and their order, may be quite different, or they may vanish.", "The magnetic order is undecided, since the lowest states are too close to rank with confidence. The spins lie 7.5 Å or more apart and hardly couple, so they would be paramagnetic at all but the lowest temperatures.", "The electrons with a U may settle in several states, and this is the lowest that a search found in this cell. An order of f orbitals can distort a crystal far more here than it really does."]}, "run_times": {"this_property": ["r²SCAN+U single point with electric field gradients (10 atoms, 120 k-points, spin-polarised): 76 s on 16 vCPUs (AMD EPYC).", "r²SCAN+U single point (10 atoms, 120 k-points, spin-polarised): 94 s on 16 vCPUs (Intel Xeon).", "Together these used 45 vCPU-minutes."]}}